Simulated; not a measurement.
{"formula": "ScPdAs", "space_group": "P-62m", "property": "Bader charges", "method": {"name": "r²SCAN, with Bader's analysis of the density", "program": "our DFT code", "known_error": "In our tests on over 100 crystals, our DFT code's and VASP's mean charges of an element differed by 0.01 e in the median, and by about 0.3 e at most, in perchlorates, where our DFT code's match a calculation with all the electrons."}, "notes": ["Sites are numbered by element in the order of the structure's list, and are given only where an element's atoms differ by 0.05 e or more.", "A Bader charge is not an oxidation state: in a salt it's usually smaller, and in an alloy it also counts how the atoms share the space.", "Our own script averages the atoms' charges, and gives any maximum of the density on a bond between two like atoms of a non-metal or metalloid to those atoms.", "Electrons between the atoms, as in an electride, count as an atom's unless the density has a maximum there."], "caution": "The crystal's structure or ground state is in some doubt; see the notes after the results.", "values": {"mean_charges_e": {"Sc": 1.62, "Pd": -0.59, "As": -1.03}, "charges_of_unlike_sites_e": {"As1": -0.76, "As2": -1.17}, "mean_basin_volumes_Å3": {"Sc": 11.0, "Pd": 19.3, "As": 21.1}}, "structure": {"cell": {"a": 6.81, "c": 3.843}, "sites": [["Sc", "3f", 0.4043, 0, 0], ["Pd", "3g", 0.7345, 0, 0.5], ["As", "1a", 0, 0, 0], ["As", "2d", "1/3", "2/3", 0.5]], "relaxed_in": "r²SCAN", "starting_structure": "a calculated one from the Alexandria database"}, "ground_state": {"method": "r²SCAN", "program": "our DFT code", "energy_above_hull_meV_per_atom": 12, "magnetic_order": "none"}, "notes_on_the_results": {"notes": ["The remaining notes are on the crystal's structure and ground state.", "The crystal lies 12 meV per atom above another structure of this formula, one from OQMD in space group Pnma."]}, "run_times": {"this_property": ["Our DFT code, r²SCAN single point with Bader charges (9 atoms, 832 k-points): 68 s on 4 vCPUs (Intel Xeon)."]}}